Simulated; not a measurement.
{"step": "MoOBr* → MoO* + Br*", "face": "tetragonal MoSi₂(110)", "about": "Part of a network of reactions for the thermal atomic layer deposition of MoSi2 on itself. The slab was cut from the crystal at rev-vdW-DF2's lattice (a = 3.215, c = 7.867 Å), and is 6.8 Å thick, with its lowest 50% of atoms held and Mo and Si outermost. In rev-vdW-DF2 its surface energy is 8% above that of the lowest face that was tried, (112), at chemical potentials midway between those of the film's equilibria with its two neighbouring solids. In rev-vdW-DF2's tests of this slab with Cl, CO and an adatom, a finer k-mesh than the energies' moved an energy of adsorption by up to 0.005 eV (0.2%), a wider cell (where the site was the same) by 0.007 eV (0.3%), and more held layers by 0.04 eV (2.1%), where the percentages are of those energies' mean size. The film is taken to be this form of the crystal, though it may grow in another, or be amorphous.", "method": "Plane-wave PAW DFT in our DFT code. rev-vdW-DF2 made the structures and vibrations, from starts that learned potentials proposed, and r²SCAN+rVV10, optB88-vdW and RPBE are single points on those structures. optB88-vdW is close kin to rev-vdW-DF2, so their agreement shows little, and RPBE has no dispersion, so it binds large fragments too weakly. A star marks what is adsorbed. Each fragment is alone in its cell on a clean face, where a film that grows is crowded and rough. Energies are electronic, with no zero-point energy unless they say so. The slab is Mo28Si56, with its lowest 42 atoms held, in a cell of 1.25 nm² by 22.5 Å, with a dipole correction. Its k-mesh is 2×2 shifted for structures and 3×3 for energies, which are extrapolated from a Gaussian smearing of 0.2 eV. Each energy had a search for lower electronic states. rev-vdW-DF2's also tested for a magnet, and the other methods have spin only where it found one. Wavenumbers are with the slab held still, so by the reduced mass the stretch of a bond to one of its atoms is too low, by up to about half where that atom is much the lighter. Reactants and products are each at their lowest found, and apart, from runs that aren't among those timed here. Atoms count as bonded within 1.22 times the sum of their covalent radii plus 0.1 Å, and hollows of different stacking aren't told apart.", "search": "The learned potential PET-MAD began 18 scans and 40 guesses with the bonds half made, and refined the lowest, which it also tried at 24 other places. Another learned potential climbed from 32 copies of the lowest tops. DFT tried 3 of the lowest paths, and a lower one may exist. Moves between sites and conformers are taken to be faster than the step. One calculator jumped between all these structures, which is the likely cause of any warning on its trajectory's energy.", "known_errors": ["Against 15 barriers of small molecules on Ru, Rh, Ir and NiAl, derived from measurements (three are those of functionals that match molecular beams, one of them RPBE), the mean absolute error was 0.41 eV (46% of the mean size) in rev-vdW-DF2, 0.50 (55%) in r²SCAN+rVV10, 0.35 (39%) in optB88-vdW and 0.16 (18%) in RPBE. On average rev-vdW-DF2 put the 7 from the gas 0.56 eV (77%) too low, the 5 splittings on the surface 0.29 eV (31%) too low and the 3 recombinations 0.28 eV (22%) too high. In rev-vdW-DF2, 29 differences between them of over 0.2 eV (0.87 on average) were 58% off, and 86% had the right sign. So rev-vdW-DF2 missed our pass mark (0.2 eV and 25%, with differences under 50% off and 85% right in sign). RPBE met it. Trends between faces are barely tested. No measured case had a halogen, a precursor or a large ligand, or was on Mo or a silicide.", "In all 26 whole reactions that were checked against tabulated enthalpies (of metal halides, carbonyls and RuO₄), all four methods put the way from the gaseous precursor to the film too far uphill, by a mean 1.6 to 1.9 eV a molecule (47% to 57% of the mean size). Their spread doesn't show this error, and how it's shared among the steps is unknown.", "A random 162 steps were searched again on PET-MAD alone, about three times as hard and from another seed. In rev-vdW-DF2 its top was over 0.1 eV lower (about 14% of a typical barrier) in 24, and that much higher in 11. Only 10 of the lower ones were converged saddles that lead to the products, and those were at most 0.5 eV lower.", "As a test of the program alone, VASP made r²SCAN+rVV10 single points on the same structures for 1099 steps of smaller fragments without spin. Its barriers differed from our DFT code's by a mean 0.004 eV (0.6% of their mean size), and by at most 0.03."], "outcome": "The top is a saddle that was converged on DFT's forces, with a negative curvature along its mode. DFT relaxations from its two sides gave the structures before and after it. Those could stop at 0.05 eV/Å, so either may be a shelf and no true minimum.", "top_above_the_reactants_eV": {"rev-vdW-DF2": 1.76, "r²SCAN+rVV10": 1.89, "optB88-vdW": 1.77, "RPBE": 1.78, "range": "0.13 eV, 7% of their mean size (0.13 eV without RPBE)"}, "reaction_energy_eV": {"rev-vdW-DF2": 1.22, "r²SCAN+rVV10": 1.37, "optB88-vdW": 1.2, "RPBE": 1.19, "range": "0.18 eV, 14% of their mean size (0.17 eV without RPBE)", "signs": "agree"}, "rates": {"about": "By transition-state theory, at kT/h over the highest in free energy of the top and the two sides, with no tunnelling, diffusion or count of equivalent paths. Where two fragments meet, a constant is per site, and is to be multiplied by both coverages. The adsorbate's atoms vibrate harmonically on a rigid slab, with imaginary modes and those under 50 cm⁻¹ raised to that, which understates the entropy of what is loosely bound.", "°C": [200, 300, 400], "forward": {"rev-vdW-DF2_zero_point_change_to_the_top_eV": -0.01, "rev-vdW-DF2_prefactor_over_the_top_at_300_°C_per_s": "3.7e+12", "log10_rate_constant_per_s": {"rev-vdW-DF2": [-6.0, -2.8, -0.5], "r²SCAN+rVV10": [-7.4, -3.9, -1.5], "optB88-vdW": [-6.2, -2.9, -0.6], "RPBE": [-6.2, -2.9, -0.6], "range": [1.4, 1.1, 1.0], "range_without_RPBE": [1.4, 1.1, 1.0]}}, "backward": {"rev-vdW-DF2_zero_point_change_to_the_top_eV": 0.0, "rev-vdW-DF2_prefactor_over_the_top_at_300_°C_per_s": "1.8e+12", "log10_rate_constant_per_s": {"rev-vdW-DF2": [6.5, 7.6, 8.3], "r²SCAN+rVV10": [6.8, 7.7, 8.4], "optB88-vdW": [6.1, 7.2, 8.0], "RPBE": [6.0, 7.1, 7.9], "range": [0.8, 0.6, 0.5], "range_without_RPBE": [0.7, 0.5, 0.4]}}}, "in_rev-vdW-DF2": {"apart": {"MoOBr*": "Mo to 2 Mo and 2 Si; Br to 1 Mo; O to 1 Mo", "MoO*": "Mo to 2 Mo and 2 Si; O to 1 Mo", "Br*": "Br to 1 Mo"}, "along_the_path": {"before": {"eV_against_the_top_on_the_structures_mesh": -1.77, "parting_Mo1–Br2_Å": 2.54, "bonded": "Mo to 2 Mo and 2 Si; Br to 1 Mo; O to 1 Mo"}, "top": {"eV_against_the_top_on_the_structures_mesh": 0.0, "parting_Mo1–Br2_Å": 4.18, "bonded": "Mo to 2 Mo and 2 Si; Br to 1 Mo and 2 Si; O to 1 Mo"}, "after": {"eV_against_the_top_on_the_structures_mesh": -0.53, "parting_Mo1–Br2_Å": 6.05, "bonded": "Mo to 2 Mo and 2 Si; Br to 1 Mo; O to 1 Mo"}}, "at_the_top": {"bonds_to_the_slab_Å": {"Mo1–Si(s)": [2.34, 2.36], "Mo1–Mo(s)": [2.88, 2.9], "Br2–Si(s)": [2.6, 2.82], "Br2–Mo(s)": [3.07], "O3–Mo(s)": [2.07]}, "own_bonds_Å": {"Mo1–O3": 1.81}, "bader_charge_e": -0.97, "bader_charges_e": {"Mo1": 0.47, "Br2": -0.51, "O3": -0.94}, "work_function_eV": {"clean": 4.45, "with_it": 4.36}, "d_band_centre_of_the_bonded_atoms_when_clean_eV": -0.11, "largest_move_of_a_slab_atom_Å": 0.24, "wavenumbers_cm-1": "49i 35 113 117 129 189 225 390 693", "structure_Å": "Mo1 0.00 0.00 1.81; Br2 -2.74 -3.13 2.15; O3 1.68 0.62 2.05; Si(s) -0.50 1.41 0.01; Si(s) 0.49 -1.49 0.05; Mo(s) 2.14 0.76 0.04; Mo(s) -2.07 -0.81 -0.05; Si(s) -1.15 -3.35 -0.16; Si(s) -3.93 -2.70 -0.12; Mo(s) -2.97 -5.21 -0.09"}}, "run_times": ["a search for a fragment's poses with the learned potential PET-MAD (87 atoms): 353 s on 16 vCPUs (AMD EPYC).", "a search for a step's saddles with the learned potential PET-MAD (87 atoms): 902 s on 16 vCPUs (AMD EPYC).", "rev-vdW-DF2 search for a saddle and its ends in our DFT code, with the learned potential PET-MAD choosing the steps, 2 runs (87 atoms): 635 to 1,575 s each on 16 vCPUs (Intel Xeon).", "rev-vdW-DF2 relaxation of a slab in our DFT code (84 atoms): 23 s on 16 vCPUs (AMD EPYC).", "rev-vdW-DF2 single point on a slab in our DFT code, with a search for lower electronic states, 3 runs (84 to 87 atoms): 35 to 324 s each on 16 vCPUs (AMD EPYC, Intel Xeon).", "r²SCAN+rVV10 single point on a slab in our DFT code, with a search for lower electronic states, 2 runs (84 to 87 atoms): 251 to 268 s each on 16 vCPUs (Intel Xeon).", "optB88-vdW single point on a slab in our DFT code, with a search for lower electronic states, 2 runs (84 to 87 atoms): 63 to 129 s each on 16 vCPUs (Intel Xeon).", "RPBE single point on a slab in our DFT code, with a search for lower electronic states, 2 runs (84 to 87 atoms): 54 to 101 s each on 16 vCPUs (Intel Xeon).", "searches for saddles and their ends with a learned potential, and not DFT (87 atoms): 19 s on one shared H100.", "rev-vdW-DF2 force constants of an adsorbate by finite differences in our DFT code (87 atoms): 231 s on 16 vCPUs (AMD EPYC)."]}